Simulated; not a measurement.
{"formula": "ZnCrPuO6", "space_group": "P-31c", "property": "orbital make-up of the electronic states", "method": {"name": "r²SCAN+U (U = 1 eV on Cr and 1 eV on Pu), with Löwdin's projections of the states", "program": "dft", "known_error": "We haven't tested it with a U on an f shell, and without a U another choice of orbitals often changes a share by 10 to 60% of itself, and typically moves a centre by 0.1 eV, or by 0.3 for an early metal's d and 0.7 for a metal's p."}, "notes": ["The DFT code projects the states on free atoms' orbitals, made orthogonal by Löwdin's method, and our own script averages over energy, so counts and shares are approximate.", "A shell's centre is the mean energy of the middle 80% of its filled states, over all its element's atoms, and its marks are the means around their 10% and 90% points. Its count includes its share of the bonds, so a formally empty shell has one too.", "What a shell has below the lowest energy that is counted, as in the 2s bands of N, O and F, is left out, so its count can be short.", "In our tests against measurement (in arXiv:1505.05245 and arXiv:2007.11150), r²SCAN put the d states of Zn and Cd 1.6 to 3.2 eV too high.", "Energies are from the valence-band top, and states are counted down to −12 eV, or −17 for Zn 3d. A shell may have gaps between its marks, so its centre is a mean and needn't be a level. Weight in a distant band can pull a mark far out, and the centre too.", "The U lowers the filled states of the shell that it acts on and raises the empty ones, so these figures depend on its size.", "In reality the 5f states of Pu are much changed by spin–orbit coupling and by correlation, which are left out, so their figures are only a rough guide.", "The shares of the highest filled and the lowest empty state are means over any states that are degenerate with them. Those within 0.3 eV can differ, since a flatter band nearby can outweigh that state.", "The rest of the states lies in shells that aren't named, such as most elements' outer s, or in no orbital, as between the atoms. Most metals' empty p shells aren't projected on, so their neighbours' counts and shares take in part of that weight.", "The d shell of Pu is wide enough to take in part of the neighbours' states, so its weight in the filled states can be too high.", "The remaining notes are on the crystal's structure and ground state.", "In our tests on oxides, the gap in r²SCAN with a U missed measured ones by 0.5 eV on average, and was about as often too wide as too narrow.", "r²SCAN+U can choose the wrong magnetic order, or give one to a crystal that really has none."], "caution": "The crystal's structure or ground state is in some doubt; see the notes after the results.", "values": {"filled_shells": {"Zn 3d": {"electrons_per_atom": 9.9, "centre_eV": -5.2, "lower_mark_eV": -6.0, "upper_mark_eV": -3.2}, "Cr 3d": {"electrons_per_atom": 4.0, "centre_eV": -2.52, "lower_mark_eV": -5.2, "upper_mark_eV": -0.3}, "Pu 6d": {"electrons_per_atom": 1.6, "centre_eV": -4.62, "lower_mark_eV": -6.1, "upper_mark_eV": -2.4}, "Pu 5f": {"electrons_per_atom": 4.7, "centre_eV": -2.69, "lower_mark_eV": -4.6, "upper_mark_eV": -1.3}, "O 2p": {"electrons_per_atom": 4.7, "centre_eV": -3.38, "lower_mark_eV": -5.7, "upper_mark_eV": -1.3}}, "shares_within_0.3_eV_of_the_valence_band_top_percent": {"O 2p": 48, "Cr 3d": 39, "Pu 5f": 7, "Zn 3d": 2, "Pu 6d": 1, "the rest": 3}, "shares_within_0.3_eV_of_the_conduction_band_bottom_percent": {"Pu 5f": 73, "O 2p": 20, "Cr 3d": 3, "the rest": 3}, "shares_of_the_highest_filled_state_percent": {"O 2p": 51, "Cr 3d": 35, "Pu 5f": 7, "Zn 3d": 4, "Pu 6d": 1, "the rest": 3}, "shares_of_the_lowest_empty_state_percent": {"Pu 5f": 71, "O 2p": 12, "Cr 3d": 10, "Pu 6d": 2, "the rest": 6}, "other_spins_edge_below_the_valence_band_top_eV": 0.89, "other_spins_edge_above_the_conduction_band_bottom_eV": 0.39, "top_and_bottom_have_opposite_spins": false}, "structure": {"cell": {"a": 5.153, "c": 8.918}, "sites": [["Zn", "2b", 0, 0, 0], ["Cr", "2c", "1/3", "2/3", 0.25], ["Pu", "2d", "2/3", "1/3", 0.25], ["O", "12i", 0.0084, 0.3487, 0.1321]], "relaxed_in": "r²SCAN+U (U = 1 eV on Cr and 1 eV on Pu)", "starting_structure": "a calculated one from the Alexandria database"}, "ground_state": {"method": "r²SCAN+U", "program": "dft", "energy_above_hull_meV_per_atom": 251, "magnetic_order": "ferromagnetic"}, "notes_on_the_results": {"notes": ["The remaining notes are on the crystal's structure and ground state.", "The ground state's moments on plutonium are the spins alone, without the orbital moments that spin–orbit coupling brings. The real moments on plutonium, and their order, may be quite different, or they may vanish.", "The electrons with a U may settle in several states, and this is the lowest that a search found in this cell."]}, "run_times": {"this_property": ["r²SCAN+U single point with density of states (18 atoms, 196 k-points, 1,183-point k-mesh for the density of states, spin-polarised): 67 s on 16 vCPUs (Intel Xeon)."]}}